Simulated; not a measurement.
{"formula": "YRh2Zn", "space_group": "P4/mmm", "property": "plasma frequency and Fermi velocity", "method": {"name": "r²SCAN", "program": "The DFT code and BoltzTraP2 26.3.1", "known_error": "In our tests on 28 metals, its plasma frequencies missed the measured ones by 13% in the median and were mostly too high, most of all in the magnets Fe and FeSn, at 1.7 and 2.6 times the measured."}, "notes": ["BoltzTraP2 interpolated the bands from 280 irreducible k-points. The sums over the Fermi surface are at 300 K, without spin–orbit coupling. The plasma frequency is Drude's, unscreened. All electrons are taken to have one mean free path λ, which isn't calculated. Correlations that make electrons heavier are left out."], "values": {"plasma_frequency_eV": 4.84, "rms_fermi_velocity_1e5_m_per_s": 6.18, "resistivity_times_mean_free_path_1e-16_ohm_m2": 13.3, "lowest_plasma_frequency_eV": 3.88, "highest_plasma_frequency_eV": 5.26, "resistivity_times_mean_free_path_along_best_axis_1e-16_ohm_m2": 11.7, "resistivity_times_mean_free_path_along_worst_axis_1e-16_ohm_m2": 18.5}, "structure": {"cell": {"a": 4.273, "c": 3.564}, "sites": [["Y", "1a", 0, 0, 0], ["Rh", "2e", 0, 0.5, 0.5], ["Zn", "1c", 0.5, 0.5, 0]], "relaxed_in": "r²SCAN", "starting_structure": "a calculated one from the Open Quantum Materials Database"}, "ground_state": {"method": "r²SCAN", "program": "dft", "energy_above_hull_meV_per_atom": 14, "magnetic_order": "none"}, "notes_on_the_results": {"notes": ["The plasma frequency is 5.26 eV in the ab plane and 3.88 along c, with a root mean square of 4.84. On their own k-mesh, these sums have 0.38 states per eV and atom at the Fermi level.", "The resistivity times λ is 11.7 × 10⁻¹⁶ Ω m² in the ab plane and 18.5 along c, with a harmonic mean of 13.3."]}, "run_times": {"this_property": ["r²SCAN single point with band energies, 3 runs (4 atoms, 686 k-points): from 9 s (bands at 120 k-points) to 11 s (bands at 320 k-points) on 4 vCPUs (AMD EPYC), summing to 30 s.", "BoltzTraP2, band interpolation and Boltzmann transport, 2 runs (4 atoms, 4 bands): 8 s (120 irreducible k-points) and 8 s (280 irreducible k-points) on 4 vCPUs (AMD EPYC).", "Together these used 3.1 vCPU-minutes."]}}